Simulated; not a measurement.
{"formula": "MgNi4O8", "space_group": "R-3m", "property": "infrared spectrum", "method": {"name": "r²SCAN+U (U = 2.4 eV on Ni), from the harmonic vibrations at Γ and the Born charges, with those charges from Berry phases, and with the electronic permittivity in HSE06", "program": "dft", "known_error": "In our tests of r²SCAN on 200 measured infrared and Raman lines of 41 crystals, half of the frequencies were within 1.6% and nine in ten within 7%, soft ones worst, but no intensity was compared with a measurement; none of those tests was on a magnet."}, "notes": ["In our tests HSE06's electronic permittivity was 5% below the measured one in MnO, and 7 to 25% below PBEsol+U's in four oxides.", "By symmetry, the optical modes are 3A1g + 4Eg, seen in Raman spectra alone; 6A2u + 8Eu, seen in infrared spectra alone; and 2A1u + A2g, seen in neither.", "Only a few kinds of bond are examined in naming a mode's motion, so it may also stretch others.", "The lines are at their harmonic, transverse frequencies. Stability away from Γ wasn't calculated. Intensities are areas, averaged over directions and for a mole of the formula as it's written. A relative one has the largest as 100, and is null where symmetry forbids the line. Brackets give the direction of the field that is absorbed. Only the main shares of the kinetic energy are given.", "The remaining notes are on the crystal's structure and ground state.", "In our tests on oxides of divalent Mn or Ni, the gap in r²SCAN with a U was mostly too narrow, by up to 1.8 eV.", "r²SCAN+U can choose the wrong magnetic order, or give one to a crystal that really has none."], "structure": {"cell": {"a": 5.657, "c": 14.46}, "sites": [["Mg", "3a", 0, 0, 0], ["Ni", "3b", 0, 0, 0.5], ["Ni", "9e", 0.5, 0, 0], ["O", "6c", 0, 0, 0.2679], ["O", "18h", 0.1535, 0.8465, 0.5972]], "relaxed_in": "r²SCAN+U (U = 2.4 eV on Ni)", "starting_structure": "a calculated one from the Materials Project"}, "values": {"infrared_active_lines": 14, "strongest_line_cm-1": 559, "its_intensity_km_per_mol": 3367, "total_intensity_km_per_mol": 7204, "highest_polar_longitudinal_frequency_cm-1": 684, "lines": [{"frequency_cm-1": 186, "symmetry": "Eu (⊥ c)", "relative_intensity": 1, "raman_active": false, "kinetic_energy": "Ni 88%"}, {"frequency_cm-1": 224, "symmetry": "A2u (∥ c)", "relative_intensity": 0, "raman_active": false, "kinetic_energy": "Mg 76%"}, {"frequency_cm-1": 263, "symmetry": "A1u", "relative_intensity": null, "raman_active": false, "kinetic_energy": "Ni 65%, O 35%"}, {"frequency_cm-1": 290, "symmetry": "Eu (⊥ c)", "relative_intensity": 0, "raman_active": false, "kinetic_energy": "Ni 73%, O 25%"}, {"frequency_cm-1": 290, "symmetry": "A2u (∥ c)", "relative_intensity": 5, "raman_active": false, "kinetic_energy": "Ni 85%"}, {"frequency_cm-1": 320, "symmetry": "Eu (⊥ c)", "relative_intensity": 0, "raman_active": false, "kinetic_energy": "Ni 50%, Mg 33%, O 17%"}, {"frequency_cm-1": 432, "symmetry": "Eg", "relative_intensity": null, "raman_active": true, "kinetic_energy": "O 100%", "motion": "stretches Ni–O"}, {"frequency_cm-1": 433, "symmetry": "Eu (⊥ c)", "relative_intensity": 11, "raman_active": false, "kinetic_energy": "Mg 41%, Ni 39%, O 20%"}, {"frequency_cm-1": 454, "symmetry": "A1g", "relative_intensity": null, "raman_active": true, "kinetic_energy": "O 100%"}, {"frequency_cm-1": 456, "symmetry": "A2u (∥ c)", "relative_intensity": 1, "raman_active": false, "kinetic_energy": "Ni 80%, O 19%"}, {"frequency_cm-1": 470, "symmetry": "Eg", "relative_intensity": null, "raman_active": true, "kinetic_energy": "O 100%"}, {"frequency_cm-1": 500, "symmetry": "A2g", "relative_intensity": null, "raman_active": false, "kinetic_energy": "O 100%", "motion": "stretches Ni–O"}, {"frequency_cm-1": 514, "symmetry": "Eg", "relative_intensity": null, "raman_active": true, "kinetic_energy": "O 100%", "motion": "stretches Ni–O"}, {"frequency_cm-1": 529, "symmetry": "Eu (⊥ c)", "relative_intensity": 61, "raman_active": false, "kinetic_energy": "O 79%, Ni 21%", "motion": "stretches Ni–O"}, {"frequency_cm-1": 550, "symmetry": "A1u", "relative_intensity": null, "raman_active": false, "kinetic_energy": "O 65%, Ni 35%", "motion": "stretches Ni–O"}, {"frequency_cm-1": 559, "symmetry": "Eu (⊥ c)", "relative_intensity": 100, "raman_active": false, "kinetic_energy": "O 72%, Ni 28%", "motion": "stretches Ni–O"}, {"frequency_cm-1": 585, "symmetry": "Eg", "relative_intensity": null, "raman_active": true, "kinetic_energy": "O 100%", "motion": "stretches Ni–O"}, {"frequency_cm-1": 589, "symmetry": "Eu (⊥ c)", "relative_intensity": 13, "raman_active": false, "kinetic_energy": "O 79%, Mg 17%"}, {"frequency_cm-1": 596, "symmetry": "A1g", "relative_intensity": null, "raman_active": true, "kinetic_energy": "O 100%"}, {"frequency_cm-1": 602, "symmetry": "A2u (∥ c)", "relative_intensity": 5, "raman_active": false, "kinetic_energy": "O 75%, Ni 19%", "motion": "stretches Ni–O"}, {"frequency_cm-1": 614, "symmetry": "A2u (∥ c)", "relative_intensity": 0, "raman_active": false, "kinetic_energy": "O 94%", "motion": "stretches Ni–O"}, {"frequency_cm-1": 633, "symmetry": "A1g", "relative_intensity": null, "raman_active": true, "kinetic_energy": "O 100%"}, {"frequency_cm-1": 639, "symmetry": "Eu (⊥ c)", "relative_intensity": 9, "raman_active": false, "kinetic_energy": "O 63%, Ni 36%", "motion": "stretches Ni–O"}, {"frequency_cm-1": 661, "symmetry": "A2u (∥ c)", "relative_intensity": 6, "raman_active": false, "kinetic_energy": "O 64%, Ni 36%", "motion": "stretches Ni–O"}]}, "ground_state": {"method": "r²SCAN+U", "program": "dft", "energy_above_hull_meV_per_atom": 57, "magnetic_order": "antiferromagnetic"}, "notes_on_the_results": {"notes": ["The Born charges, as means over directions and each element's atoms, are 1.87 for Mg, 2.61 for Ni and −1.54 for O. A line's dipole needn't follow from the mean Born charges, since their principal values run from 0.73 to 2.44 for Mg, from 0.61 to 5.49 for Ni and from −2.68 to −0.19 for O."]}, "run_times": {"this_property": ["r²SCAN+U finite-difference Γ-point phonons with their ground state (26 atoms, 108 k-points, spin-polarised): 33 min on 16 vCPUs (AMD EPYC).", "r²SCAN+U single point with Berry-phase polarisation, 8 runs (26 atoms, 7×7×7 k-mesh, spin-polarised): 3.0 to 7.8 min each on 16 vCPUs (AMD EPYC), summing to 52 min.", "r²SCAN+U single point with Berry-phase polarisation, 3 runs (26 atoms, 7×7×7 k-mesh, spin-polarised): 6.5 to 7.5 min each on 32 vCPUs (AMD EPYC), summing to 21 min.", "HSE06 single point (26 atoms, 32 k-points, spin-polarised): 62 s on 16 vCPUs (AMD EPYC).", "HSE06 DFPT permittivity and Born charges with their ground state (26 atoms, 32 k-points, spin-polarised): 26 min on 32 vCPUs (AMD EPYC).", "Together these used 48 vCPU-hours."]}}